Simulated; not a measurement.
{"formula": "Ba3Ga3N5", "space_group": "P-1", "property": "orbital make-up of the electronic states", "method": {"name": "r²SCAN, with Löwdin's projections of the states", "program": "our DFT code", "known_error": "In our tests on 61 crystals, our DFT code and VASP agreed within 0.05 eV on a centre and 1 point on a share nine times in ten, but another choice of orbitals often changes a share by 10 to 60% of itself, and typically moves a centre by 0.1 eV, or by 0.3 for an early metal's d and 0.7 for a metal's p."}, "notes": ["Our DFT code projects the states on free atoms' orbitals, made orthogonal by Löwdin's method, and our own script averages over energy, so counts and shares are approximate.", "A shell's centre is the mean energy of the middle 80% of its filled states, over all its element's atoms, and its marks are the means around their 10% and 90% points. Its count includes its share of the bonds, so a formally empty shell has one too.", "What a shell has below the lowest energy that is counted, as in the 2s bands of N, O and F, is left out, so its count can be short.", "Energies are from the valence-band top, and states are counted down to −12 eV, or −17 for Ba 5p and Ga 4s. A shell may have gaps between its marks, so its centre is a mean and needn't be a level. Weight in a distant band can pull a mark far out, and the centre too.", "The shares of the highest filled and the lowest empty state are means over any states that are degenerate with them. Those within 0.3 eV can differ, since a flatter band nearby can outweigh that state.", "The empty d shell of Ba is projected on for the shares, and not for the counts.", "The d shell of Ba is wide enough to take in part of the neighbours' states, so its weight in the filled states can be too high.", "These states are calculated without spin–orbit coupling, which would split Ba 5p.", "The remaining notes are on the crystal's structure and ground state.", "The gap in r²SCAN is typically 20 to 30% too narrow, by our tests."], "caution": "Some of these results are doubtful; see the notes after them.", "values": {"filled_shells": {"Ba 5p": {"electrons_per_atom": 5.9, "centre_eV": -12.23, "lower_mark_eV": -13.6, "upper_mark_eV": -10.8}, "Ga 4s": {"electrons_per_atom": 0.8, "centre_eV": -7.54, "lower_mark_eV": -15.5, "upper_mark_eV": -3.5}, "Ga 4p": {"electrons_per_atom": 1.1, "centre_eV": -3.04, "lower_mark_eV": -8.3, "upper_mark_eV": -1.4}, "N 2p": {"electrons_per_atom": 4.4, "centre_eV": -1.84, "lower_mark_eV": -4.8, "upper_mark_eV": -0.4}}, "shares_within_0.3_eV_of_the_valence_band_top_percent": {"N 2p": 85, "Ba 5d": 6, "Ga 4p": 1, "the rest": 7}, "shares_within_0.3_eV_of_the_conduction_band_bottom_percent": {"Ba 5d": 15, "Ga 4s": 10, "N 2p": 8, "Ga 4p": 4, "the rest": 62}, "shares_of_the_highest_filled_state_percent": {"N 2p": 89, "Ba 5d": 3, "Ga 4p": 1, "the rest": 7}, "shares_of_the_lowest_empty_state_percent": {"Ba 5d": 14, "Ga 4s": 11, "Ga 4p": 4, "N 2p": 3, "the rest": 69}}, "structure": {"cell": {"a": 6.045, "b": 7.589, "c": 8.92, "alpha": 108.66, "beta": 101.88, "gamma": 95.68}, "sites": [["Ba", "2i", 0.1565, 0.1618, 0.211], ["Ba", "2i", 0.1702, 0.3592, 0.8756], ["Ba", "2i", 0.3155, 0.9182, 0.6095], ["Ga", "2i", 0.207, 0.466, 0.5742], ["Ga", "2i", 0.3887, 0.6137, 0.287], ["Ga", "2i", 0.4122, 0.8184, 0.9765], ["N", "2i", 0.123, 0.5503, 0.3868], ["N", "2i", 0.2755, 0.722, 0.1225], ["N", "2i", 0.2763, 0.0221, 0.9175], ["N", "2i", 0.3325, 0.2331, 0.5395], ["N", "2i", 0.4443, 0.611, 0.7782]], "relaxed_in": "r²SCAN", "starting_structure": "a guess, made by putting other elements into another crystal's structure, and relaxing or resizing it with learned potentials"}, "ground_state": {"method": "r²SCAN", "program": "our DFT code", "energy_above_hull_meV_per_atom": 26, "magnetic_order": "none"}, "notes_on_the_results": {"notes": ["The highest energy at which Ba 5p holds most of the states is −11.04 eV, with no empty range between that and the next filled states.", "The rest of the states lies in shells that aren't named, such as most elements' outer s, or in no orbital, as between the atoms. At the conduction-band bottom it is so large that the named shells are a poor description. Most metals' empty p shells aren't projected on, so their neighbours' counts and shares take in part of that weight.", "The remaining notes are on the crystal's structure and ground state.", "Another structure of this formula, a measured one (COD 4001634) in space group C2/c, lies 18 meV per atom below the crystal."]}, "run_times": {"this_property": ["Our DFT code, r²SCAN single point with density of states, 2 runs (22 atoms, 60 k-points, 560-point k-mesh for the density of states): 91 s to 1.8 min each on 16 vCPUs.", "Of these, the runs added for the analysis of the shells (methods run: r²SCAN) used 24 vCPU-minutes.", "Of these, the runs added for the analysis of the band edges (methods run: r²SCAN) used 28 vCPU-minutes.", "A calculation may also rest on runs that weren't added for it."]}}